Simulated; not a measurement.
{"material": "amorphous SiO₂/largely crystalline HfO₂ with an oxide layer of 75% Ho and 25% Ge", "family": "dipole layers between amorphous silica and largely crystalline hafnia", "design": {"dopant": "Ho", "codopant": "Ge", "share": 25}, "added_cations_1e14_per_cm2": {"Ge": 1.81, "Ho": 5.44}, "method": "Learned potentials made this structure. NEP89 quenched the two films, and PET-MAD relaxed them, and then, with every mass set to 25 u, melted the middle of the stack at 5000 K, held it at 3200 K for 4.5 ps, cooled it to 1400 K in 9 ps and then to 100 K, and relaxed it. r²SCAN in our DFT code at 500 eV (PAW, Γ point, dipole correction) then relaxed it for up to 12 steps, towards 0.12 eV/Å. Atoms tagged 0 stayed where the potentials put them, and those tagged 2 moved as one body. The undoped stacks' and crystalline oxides' values were calculated beforehand in our DFT code, with the same PAW files. A threshold shift is the vacuum step of a blank, which is the same stack with a layer of HfO₂, less this stack's. The learned potential is poor for open 4f shells, so it melted Y in place of Ho, and only the DFT relaxation tells the two apart. There Ho is trivalent, with its 4f electrons held in the core, so their levels are left out of the gap.", "check_against_measurements": "This method missed its check: for six elements, differences between mean shifts were 0.32 V off, where 0.25 was allowed and predicting no change gives 0.44. That supports a large change's direction, and not its size. The other quantities are unchecked. No measured shift was compared for Ge. No measured shift was compared for Ho.", "limits": "There is no silicon channel, gate metal or fixed charge, and the layer was put at the interface by hand. The potentials have no explicit long-range electrostatics. PET-MAD's energies favour large dipoles more than r²SCAN's do, so it probably exaggerates differences between layers. The slab's free faces can set its gap. The melt's height is fixed by an assumed volume for each oxide, which the added thickness mostly repeats.", "note": "This is one small glass. Its step scatters from glass to glass by 0.6 to 1.2 V, depending on the layer, so only the mean of many is a prediction. A state's shares are as our DFT code divides it among the atoms, and another division would give other shares.", "caution": "Some of these results are doubtful; see the notes after them.", "zero_of_the_shifts": "The blank only adds HfO₂ to HfO₂, which should shift nothing, yet its vacuum step lies 0.26 ± 0.05 V from that of the stack with no layer, for an unknown cause. So the zero of these shifts is unsure by about that much, and those from the blank were mostly more negative than the measured ones.", "threshold_shift_of_all_cells_V": {"mean": -0.332, "standard_error": 0.077, "cells": 127, "mean_from_the_stack_with_no_layer": -0.067}, "r2SCAN": {"vacuum_step_hafnia_less_silica_eV": 0.289, "slab_gap_eV": 3.209, "highest_filled_state_shares": {"O": 0.95, "Si": 0.0, "Hf": 0.04, "Ge": 0.0, "Ho": 0.01}, "lowest_empty_state_shares": {"O": 0.64, "Si": 0.18, "Hf": 0.0, "Ge": 0.15, "Ho": 0.03}, "threshold_shift_V": -2.15, "largest_force_left_eV_per_angstrom": 0.104, "dopants": {"Ge": {"effective_coordination_number": 3.86, "oxygen_bond_angstrom": 1.765, "share_of_its_oxygens_on_Si": 0.62, "share_of_its_oxygens_on_Hf": 0.0}, "Ho": {"effective_coordination_number": 5.38, "oxygen_bond_angstrom": 2.234, "share_of_its_oxygens_on_Si": 0.48, "share_of_its_oxygens_on_Hf": 0.56}}, "Si_O_Si_bridges": 40, "oxygens_on_one_Si": 16, "O_O_bonds": 0}, "structure_from_the_learned_potentials": {"cell_angstrom": [10.5, 10.5, 29.0], "elements": "O O O O Si O Si O O O O O Si O O Si Si Si O Si Si O O O Si O Si O O Si O O O Si O O O O O Si Si O O Si O O O O O Si Si O O O O O O Si Si O Si O O O Si Si O O Si O O Si O Hf Hf O O O O O O O O O O O O Hf O O Hf Hf O O O Hf Hf O O Hf O Hf Hf O Hf Hf Hf Hf O O Hf O Hf O O O O O O O O O O Hf O O O O Hf Hf Hf Hf O O O O Hf O Hf O O Hf O O Ge O Ho O Ge O Ho Ho O O O O O Ho O O O Ho Ho O O", "tags": "010011110010000101000110111100010010000011101100100010111111000110101101212112222211122112221222111211121121112222121111211121222112122222212111111111111111111111111", "positions_angstrom": [[7.958, 3.794, 7.551], [6.126, 8.493, 9.887], [5.118, 6.359, 5.251], [9.864, 5.05, 6.0], [2.993, 9.558, 9.54], [1.086, 2.806, 9.876], [3.376, 5.3, 10.218], [5.703, 3.976, 12.179], [9.252, 0.925, 7.703], [0.346, 1.408, 5.57], [4.858, 6.039, 10.025], [6.62, 9.999, 7.565], [1.799, 3.466, 8.514], [5.679, 4.941, 7.34], [5.818, 0.955, 5.392], [4.464, 6.537, 16.778], [1.825, 1.175, 6.247], [6.223, 6.906, 10.304], [1.164, 7.209, 6.458], [4.845, 2.131, 5.943], [5.746, 4.946, 5.707], [6.411, 3.521, 9.647], [6.172, 7.378, 11.868], [1.703, 10.051, 6.253], [1.062, 1.278, 10.567], [5.696, 10.486, 11.634], [4.428, 4.491, 13.005], [7.634, 6.564, 9.591], [5.318, 7.782, 7.581], [0.31, 5.913, 7.032], [3.46, 8.271, 5.906], [3.287, 4.693, 11.758], [8.858, 8.914, 8.732], [5.643, 9.071, 8.514], [1.299, 7.667, 12.311], [2.117, 8.838, 8.331], [7.311, 4.863, 5.242], [4.976, 3.59, 5.191], [1.847, 2.175, 7.535], [2.095, 8.552, 6.733], [9.043, 7.373, 9.215], [7.909, 10.314, 13.017], [7.838, 0.228, 10.169], [9.296, 1.217, 6.073], [0.178, 5.262, 11.868], [3.208, 4.089, 9.142], [4.357, 10.012, 8.832], [9.771, 6.56, 8.057], [7.301, 2.07, 11.817], [6.4, 3.652, 8.024], [5.002, 7.804, 5.981], [8.697, 2.614, 5.497], [10.018, 7.351, 10.482], [8.28, 0.032, 5.524], [7.044, 0.56, 15.558], [1.139, 1.461, 12.181], [2.025, 6.226, 10.182], [9.046, 0.013, 9.082], [7.248, 0.481, 11.668], [3.104, 6.736, 15.87], [6.719, 10.214, 5.928], [3.318, 1.574, 5.669], [5.481, 2.404, 7.453], [8.346, 8.783, 15.155], [8.219, 10.382, 14.667], [8.514, 4.124, 6.055], [2.339, 0.415, 10.074], [6.064, 8.851, 5.303], [6.888, 3.496, 11.205], [8.15, 4.476, 11.373], [1.253, 4.799, 7.765], [0.786, 6.671, 11.217], [6.244, 2.43, 21.985], [8.495, 9.694, 19.717], [7.709, 2.427, 23.378], [7.47, 9.252, 17.817], [8.709, 6.336, 17.914], [0.991, 5.93, 21.989], [0.991, 9.434, 21.985], [0.994, 2.433, 21.995], [8.967, 9.443, 21.788], [3.755, 7.684, 23.744], [7.615, 0.956, 19.217], [9.744, 3.644, 13.761], [0.502, 7.462, 17.071], [6.561, 4.176, 23.807], [3.718, 9.444, 21.789], [0.912, 0.5, 18.588], [4.731, 4.134, 20.118], [3.753, 4.182, 23.755], [5.131, 7.678, 22.279], [7.714, 5.927, 23.377], [9.607, 0.706, 14.921], [1.316, 7.683, 23.797], [8.969, 2.431, 21.796], [5.125, 0.68, 22.277], [8.984, 8.152, 17.052], [4.972, 0.572, 20.189], [4.79, 10.091, 17.707], [10.375, 0.683, 22.28], [2.186, 9.281, 18.879], [4.072, 9.378, 19.419], [2.133, 8.509, 16.863], [6.566, 7.678, 23.803], [4.144, 6.002, 19.618], [6.468, 0.562, 17.493], [7.714, 9.432, 23.374], [4.163, 2.274, 19.604], [10.079, 0.712, 20.184], [2.452, 1.644, 19.088], [2.463, 5.93, 23.374], [6.241, 9.429, 21.989], [2.462, 2.431, 23.382], [9.001, 4.182, 23.751], [5.354, 2.29, 17.968], [1.31, 0.68, 23.806], [10.354, 2.053, 17.945], [8.278, 6.11, 13.677], [0.768, 4.608, 16.927], [10.226, 4.259, 19.911], [9.0, 0.68, 23.752], [10.081, 7.199, 20.01], [6.085, 6.064, 18.896], [7.968, 6.218, 19.875], [6.558, 0.68, 23.803], [2.24, 5.843, 19.17], [3.752, 0.683, 23.751], [1.313, 4.184, 23.809], [10.378, 7.683, 22.275], [8.953, 2.644, 19.384], [0.376, 5.824, 18.73], [10.377, 4.18, 22.283], [4.184, 4.951, 17.196], [8.968, 5.933, 21.791], [9.006, 7.684, 23.745], [3.721, 5.928, 21.791], [2.462, 9.435, 23.373], [3.718, 2.435, 21.797], [5.126, 4.176, 22.282], [2.08, 8.966, 14.867], [6.242, 5.926, 21.992], [2.39, 4.449, 15.807], [4.767, 7.762, 20.291], [1.477, 2.646, 15.113], [5.002, 8.911, 11.85], [7.481, 8.055, 20.185], [6.405, 4.227, 17.84], [4.726, 5.913, 13.663], [9.115, 4.932, 12.777], [10.322, 0.408, 10.001], [1.425, 3.582, 12.956], [9.854, 2.987, 16.025], [7.59, 4.105, 19.713], [9.886, 9.476, 18.274], [3.948, 7.59, 17.934], [1.705, 5.341, 14.248], [8.122, 3.031, 17.35], [1.232, 0.435, 14.578], [3.533, 8.684, 10.857], [1.423, 10.466, 16.697], [4.687, 8.644, 13.52], [6.536, 7.241, 14.138], [2.813, 7.286, 13.739], [5.904, 6.723, 16.129], [3.651, 3.523, 14.017]]}, "structure_after_r2SCAN": {"cell_angstrom": [10.5, 10.5, 29.0], "elements": "O O O O Si O Si O O O O O Si O O Si Si Si O Si Si O O O Si O Si O O Si O O O Si O O O O O Si Si O O Si O O O O O Si Si O O O O O O Si Si O Si O O O Si Si O O Si O O Si O Hf Hf O O O O O O O O O O O O Hf O O Hf Hf O O O Hf Hf O O Hf O Hf Hf O Hf Hf Hf Hf O O Hf O Hf O O O O O O O O O O Hf O O O O Hf Hf Hf Hf O O O O Hf O Hf O O Hf O O Ge O Ho O Ge O Ho Ho O O O O O Ho O O O Ho Ho O O", "tags": "010011110010000101000110111100010010000011101100100010111111000110101101212112222211122112221222111211121121112222121111211121222112122222212111111111111111111111111", "positions_angstrom": [[7.958, 3.794, 7.551], [6.115, 8.502, 9.89], [5.118, 6.359, 5.251], [9.864, 5.05, 6.0], [2.995, 9.552, 9.548], [1.081, 2.804, 9.862], [3.363, 5.303, 10.186], [5.636, 3.876, 12.18], [9.252, 0.925, 7.703], [0.346, 1.408, 5.57], [4.848, 6.044, 10.022], [6.62, 9.999, 7.565], [1.799, 3.466, 8.514], [5.679, 4.941, 7.34], [5.818, 0.955, 5.392], [4.364, 6.579, 16.633], [1.825, 1.175, 6.247], [6.224, 6.9, 10.293], [1.164, 7.209, 6.458], [4.845, 2.131, 5.943], [5.746, 4.946, 5.707], [6.379, 3.538, 9.635], [6.226, 7.392, 11.84], [1.703, 10.051, 6.253], [1.046, 1.273, 10.553], [5.666, 10.564, 11.544], [4.38, 4.509, 12.961], [7.601, 6.58, 9.505], [5.318, 7.782, 7.581], [0.31, 5.913, 7.032], [3.46, 8.271, 5.906], [3.25, 4.657, 11.694], [8.858, 8.914, 8.732], [5.643, 9.071, 8.514], [1.287, 7.694, 12.232], [2.117, 8.838, 8.331], [7.311, 4.863, 5.242], [4.976, 3.59, 5.191], [1.847, 2.175, 7.535], [2.095, 8.552, 6.733], [9.023, 7.372, 9.201], [7.906, 10.295, 12.846], [7.778, 0.272, 10.057], [9.296, 1.217, 6.073], [0.14, 5.271, 11.769], [3.216, 4.092, 9.1], [4.357, 10.012, 8.832], [9.771, 6.56, 8.057], [7.382, 2.114, 11.737], [6.4, 3.652, 8.024], [5.002, 7.804, 5.981], [8.697, 2.614, 5.497], [9.984, 7.366, 10.466], [8.28, 0.032, 5.524], [6.972, 0.652, 15.304], [1.126, 1.466, 12.153], [2.015, 6.231, 10.129], [9.037, 0.012, 9.07], [7.228, 0.534, 11.568], [3.007, 6.759, 15.711], [6.719, 10.214, 5.928], [3.318, 1.574, 5.669], [5.481, 2.404, 7.453], [8.26, 8.83, 14.981], [8.168, 10.426, 14.497], [8.514, 4.124, 6.055], [2.318, 0.407, 10.048], [6.064, 8.851, 5.303], [6.852, 3.527, 11.195], [8.033, 4.606, 11.343], [1.253, 4.799, 7.765], [0.771, 6.679, 11.166], [6.062, 2.523, 21.768], [8.348, 9.82, 19.5], [7.527, 2.52, 23.161], [7.406, 9.417, 17.56], [8.566, 6.417, 17.7], [0.809, 6.023, 21.771], [0.809, 9.528, 21.768], [0.812, 2.526, 21.778], [8.785, 9.536, 21.57], [3.573, 7.777, 23.527], [7.454, 1.077, 19.007], [9.705, 3.65, 13.604], [0.395, 7.552, 16.836], [6.379, 4.269, 23.59], [3.536, 9.537, 21.571], [0.791, 0.586, 18.408], [4.575, 4.223, 19.914], [3.571, 4.275, 23.538], [4.949, 7.771, 22.061], [7.532, 6.02, 23.16], [9.556, 0.739, 14.743], [1.134, 7.776, 23.58], [8.787, 2.524, 21.578], [4.943, 0.773, 22.06], [8.911, 8.228, 16.89], [4.796, 0.674, 19.968], [4.711, 10.19, 17.466], [10.193, 0.776, 22.063], [2.112, 9.408, 18.674], [3.997, 9.463, 19.193], [2.047, 8.586, 16.691], [6.384, 7.771, 23.586], [3.972, 6.077, 19.426], [6.361, 0.687, 17.249], [7.532, 9.525, 23.157], [4.013, 2.379, 19.371], [9.929, 0.828, 19.971], [2.294, 1.847, 18.773], [2.281, 6.023, 23.157], [6.059, 9.522, 21.771], [2.28, 2.524, 23.165], [8.819, 4.275, 23.534], [5.236, 2.405, 17.755], [1.128, 0.773, 23.589], [10.189, 2.088, 17.726], [8.282, 6.154, 13.659], [0.597, 4.656, 16.724], [10.105, 4.319, 19.695], [8.818, 0.773, 23.535], [9.904, 7.246, 19.782], [5.905, 6.15, 18.68], [7.798, 6.331, 19.665], [6.376, 0.773, 23.586], [2.082, 6.04, 18.884], [3.57, 0.776, 23.534], [1.131, 4.277, 23.592], [10.196, 7.776, 22.058], [8.809, 2.731, 19.167], [0.208, 5.883, 18.515], [10.195, 4.273, 22.066], [4.022, 5.01, 17.085], [8.786, 6.026, 21.574], [8.824, 7.777, 23.527], [3.539, 6.021, 21.574], [2.28, 9.528, 23.155], [3.536, 2.528, 21.579], [4.944, 4.27, 22.065], [2.16, 9.08, 14.714], [6.06, 6.019, 21.775], [2.283, 4.53, 15.693], [4.616, 7.835, 20.079], [1.392, 2.705, 14.968], [5.06, 8.954, 11.805], [7.312, 8.177, 19.9], [6.284, 4.326, 17.62], [4.701, 5.974, 13.496], [9.085, 4.994, 12.712], [10.296, 0.406, 10.004], [1.374, 3.617, 12.882], [9.74, 3.027, 15.85], [7.453, 4.209, 19.462], [9.797, 9.531, 18.144], [3.868, 7.707, 17.712], [1.664, 5.405, 14.087], [7.992, 3.126, 17.111], [1.186, 0.507, 14.45], [3.552, 8.689, 10.858], [1.246, 10.496, 16.522], [4.753, 8.694, 13.472], [6.537, 7.291, 14.088], [2.834, 7.368, 13.62], [5.813, 6.643, 15.971], [3.592, 3.592, 14.007]]}, "notes_on_the_results": {"known_limit": "Where our DFT code holds a lanthanide's 4f shell in the core, it uses pslibrary's PAW files with an added f projector. That projector was set by agreement with VASP, so a repeat in VASP isn't wholly independent. "}, "run_times": ["melt and quench of 2 cells with the learned potential PET-MAD, 64 runs (165 atoms): 2,125 to 6,753 s each on 4 vCPUs (AMD EPYC, Intel Xeon).", "r²SCAN relaxation in our DFT code, 128 runs (165 atoms): 125 to 867 s each on 16 vCPUs (AMD EPYC, Intel Xeon).", "HSE06 single point in our DFT code, 4 runs (165 atoms): 452 to 1,089 s each on 16 vCPUs (AMD EPYC, Intel Xeon)."]}